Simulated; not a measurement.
{"step": "N2H4* → NH2NH* + H*", "covered_by": "CH2CHCHCH2*, 2 in the cell, or 1.8 a nm²", "face": "Mo(110)", "about": "Part of a network of reactions for the thermal atomic layer deposition of Mo on itself. The slab was cut from the crystal at rev-vdW-DF2's lattice (a = 3.149 Å), and is 6.7 Å thick, with its lowest 50% of atoms held. In rev-vdW-DF2's tests of this slab with Cl, CO and an adatom, a finer k-mesh than the energies' moved an energy of adsorption by up to 0.03 eV (1.5%), a wider cell (where the site was the same) by 0.02 eV (0.8%), and more held layers by 0.02 eV (0.9%), where the percentages are of those energies' mean size. ", "method": "Plane-wave PAW DFT in our DFT code. rev-vdW-DF2 made the structures and vibrations, from starts that learned potentials proposed, and r²SCAN+rVV10, optB88-vdW and RPBE are single points on those structures. optB88-vdW is close kin to rev-vdW-DF2, so their agreement shows little. RPBE has no dispersion, so it binds large fragments too weakly, to the slab and to each other. A star marks what is adsorbed. Energies are electronic, with no zero-point energy unless they say so. PET-MAD ran with D3 dispersion. The slab is Mo64, with its lowest 32 atoms held, in a cell of 1.12 nm² by 22.5 Å, with a dipole correction. Its k-mesh is 2×2 shifted for structures and 3×3 for energies, which are extrapolated from a Gaussian smearing of 0.2 eV. Each energy had a search for lower electronic states. rev-vdW-DF2's also tested for a magnet, and the other methods have spin only where it found one. In a bond or a structure the slab's atoms are marked (s) and the layer's (l), and z is from the slab's highest atom under the layer alone. Atoms count as bonded within 1.22 times the sum of their covalent radii plus 0.1 Å, and hollows of different stacking aren't told apart. Wavenumbers are with the slab held still, so by the reduced mass the stretch of a bond to one of its atoms is too low, by up to about half where that atom is much the lighter. The layer is held still too, so the stretch of a heavy atom's bond to one of its light atoms can be several times too low. The layer's copies are spectators, and whatever the equation names is added to them. Every structure has that same count, which stay whole on the slab but are arranged anew, and its energy is taken against the layer alone, as its own search arranged it, which needn't be the lowest way. What is added can squeeze the spectators into the rest of a small cell, which can cost more than on a wide face at this coverage. Only a metal atom that is added, bare or in a complex, may bond to spectators, and not if one of its ligands is their like. Any other bond to one counts as another species, and so as another step. Whether such a layer would form, or last at a process's temperature, isn't tested here. Each reactant and product is at its lowest found, in a cell of its own with the whole layer.", "the_layer_alone_in_rev-vdW-DF2": {"copies_by_their_bonds": {"C to 2 Mo (×4); H to 1 Mo": 1, "C to 1 Mo; C to 2 Mo (×2); C to 3 Mo; H to 1 Mo (×2)": 1}}, "search": "The learned potential PET-MAD began 18 scans and 40 guesses with the bonds half made, tried tops in 112 further arrangements of the spectators, and refined the lowest. DFT tried 3 of its lowest paths, and a lower one may exist. Moves between sites, of the spectators too, are taken to be faster than the step.", "known_errors": ["Against 15 barriers of small molecules on Ru, Rh, Ir and NiAl, derived from measurements (three are those of functionals that match molecular beams, one of them RPBE), the mean absolute error was 0.41 eV (46% of the mean size) in rev-vdW-DF2, 0.50 (55%) in r²SCAN+rVV10, 0.35 (39%) in optB88-vdW and 0.16 (18%) in RPBE. On average rev-vdW-DF2 put the 7 from the gas 0.56 eV (77%) too low, the 5 splittings on the surface 0.29 eV (31%) too low and the 3 recombinations 0.28 eV (22%) too high. In rev-vdW-DF2, 29 differences between them of over 0.2 eV (0.87 on average) were 58% off, and 86% had the right sign. So rev-vdW-DF2 missed our pass mark (0.2 eV and 25%, with differences under 50% off and 85% right in sign). RPBE met it. Trends between faces are barely tested. No measured case had a halogen, a precursor or a large ligand, or was on Mo or a silicide.", "That check is of clean faces. Among spectators only two values were checked, water's binding among O on Ru and CO's barrier to burning among O on Rh (with 0.44 of a layer, against the measured 0.5), and the mean absolute error was 0.18 eV (20% of the mean size) in rev-vdW-DF2, 0.33 (37%) in r²SCAN+rVV10, 0.18 (21%) in optB88-vdW and 0.27 (30%) in RPBE. These are too few for a pass.", "A lower arrangement may exist. A fragment that is no step's reactant has seldom had such a start.", "Of 161 random states and tops on covered faces, a search twice as long from another seed found one lower by over 0.1 eV for 29 (18%), by 1.12 eV at most, and only a higher one for 25. It found one for 1 of the 2 that had none.", "In 14 random cases with no spin in the narrower cells, VASP's r²SCAN+rVV10 gave the saddles' heights over their two ends within 0.008 eV of this program's on average (1.0% of their mean size), and 0.04 eV at worst."], "outcome": "The top is a saddle that was converged on DFT's forces, with a negative curvature along its mode. DFT relaxations from its two sides gave the structures before and after it. Those could stop at 0.05 eV/Å, so either may be a shelf and no true minimum.", "top_above_the_reactants_eV": {"covered": {"rev-vdW-DF2": 0.49, "r²SCAN+rVV10": 0.5, "optB88-vdW": 0.52, "RPBE": 0.52, "range": "0.03 eV, 6% of their mean size (0.03 eV without RPBE)"}, "clean": {"rev-vdW-DF2": 0.58, "r²SCAN+rVV10": 0.59, "optB88-vdW": 0.63, "RPBE": 0.69}}, "top_above_the_free_molecule_eV": {"covered": {"rev-vdW-DF2": -0.91, "r²SCAN+rVV10": -1.0, "optB88-vdW": -0.86, "RPBE": 0.06, "range": "1.06 eV, 150% of their mean size (0.14 eV without RPBE)", "signs": "differ, but only by RPBE's"}, "clean": {"rev-vdW-DF2": -1.15, "r²SCAN+rVV10": -1.29, "optB88-vdW": -1.09, "RPBE": -0.22}}, "top_above_the_products_eV": {"covered": {"rev-vdW-DF2": 1.86, "r²SCAN+rVV10": 2.06, "optB88-vdW": 1.85, "RPBE": 1.7, "range": "0.36 eV, 19% of their mean size (0.21 eV without RPBE)"}, "clean": {"rev-vdW-DF2": 1.83, "r²SCAN+rVV10": 1.93, "optB88-vdW": 1.87, "RPBE": 1.81}}, "reaction_energy_eV": {"covered": {"rev-vdW-DF2": -1.37, "r²SCAN+rVV10": -1.57, "optB88-vdW": -1.32, "RPBE": -1.18, "range": "0.39 eV, 29% of their mean size (0.25 eV without RPBE)", "signs": "agree"}, "clean": {"rev-vdW-DF2": -1.25, "r²SCAN+rVV10": -1.34, "optB88-vdW": -1.24, "RPBE": -1.12}}, "rise_of_the_top_from_the_clean_face_eV": {"rev-vdW-DF2": 0.25, "r²SCAN+rVV10": 0.28, "optB88-vdW": 0.23, "RPBE": 0.28, "range": "0.05 eV, 19% of their mean size (0.05 eV without RPBE)", "signs": "agree"}, "rates": {"about": "By transition-state theory, at kT/h over the highest in free energy of the top and the two sides, with no tunnelling, diffusion or count of equivalent paths. Where two fragments meet, a constant is per site, and is to be multiplied by both coverages. The adsorbate's atoms vibrate harmonically on a rigid slab, with imaginary modes and those under 50 cm⁻¹ raised to that, which understates the entropy of what is loosely bound. They leave out the layer's own vibrations and the entropy of its arrangements.", "°C": [200, 300, 400], "forward": {"rev-vdW-DF2_zero_point_change_to_the_top_eV": -0.22, "rev-vdW-DF2_prefactor_over_the_top_at_300_°C_per_s": "7.5e+12", "log10_rate_constant_per_s": {"rev-vdW-DF2": [9.9, 10.5, 10.9], "r²SCAN+rVV10": [9.8, 10.4, 10.8], "optB88-vdW": [9.5, 10.2, 10.6], "RPBE": [9.5, 10.2, 10.6], "range": [0.4, 0.3, 0.3], "range_without_RPBE": [0.4, 0.3, 0.3]}}, "backward": {"rev-vdW-DF2_zero_point_change_to_the_top_eV": -0.08, "rev-vdW-DF2_prefactor_over_the_top_at_300_°C_per_s": "3.1e+13", "log10_rate_constant_per_s": {"rev-vdW-DF2": [-5.5, -2.1, 0.3], "r²SCAN+rVV10": [-7.7, -3.9, -1.2], "optB88-vdW": [-5.4, -2.0, 0.4], "RPBE": [-3.8, -0.7, 1.5], "range": [3.9, 3.2, 2.7], "range_without_RPBE": [2.3, 1.9, 1.6]}}, "from_the_gas": {"about": "Of an ideal gas that is trapped at every collision, and then either leaves or takes this step, on 15 sites a nm². It assumes a free way to where the path begins, which may be a ready hole in the layer, so the real chance may be orders of magnitude lower.", "collisions_per_site_and_s_at_10_Pa": [14000.0, 13000.0, 12000.0], "log10_chance_per_collision_if_the_way_in_is_free": {"rev-vdW-DF2": [0.0, 0.0, 0.0], "r²SCAN+rVV10": [0.0, 0.0, 0.0], "optB88-vdW": [0.0, 0.0, 0.0], "RPBE": [-3.2, -3.3, -3.3], "range": [3.2, 3.3, 3.3], "range_without_RPBE": [0.0, 0.0, 0.0]}}}, "in_rev-vdW-DF2": {"apart": {"N2H4*": "N to 1 Mo (×2)", "H*": "H to 3 Mo", "NH2NH*": "N to 2 Mo; N to 1 Mo"}, "along_the_path": {"before": {"eV_against_the_top_on_the_structures_mesh": -0.45, "parting_N4–H6_Å": 1.04, "bonded": "N to 1 Mo (×2)"}, "top": {"eV_against_the_top_on_the_structures_mesh": 0.0, "parting_N4–H6_Å": 1.39, "bonded": "N to 1 Mo (×2); H to 1 Mo"}, "after": {"eV_against_the_top_on_the_structures_mesh": -1.81, "parting_N4–H6_Å": 2.83, "bonded": "N to 1 Mo; N to 2 Mo; H to 3 Mo"}}, "at_the_top": {"bonds_to_the_slab_Å": {"N1–Mo(s)": [2.29], "N4–Mo(s)": [2.18], "H6–Mo(s)": [2.11]}, "own_bonds_Å": {"N1–H2": 1.03, "N1–H3": 1.03, "N1–N4": 1.43, "N4–H5": 1.03}, "bader_charge_e": -0.41, "bader_charges_e": {"N1": -0.74, "H2": 0.37, "H3": 0.36, "N4": -0.74, "H5": 0.35, "H6": -0.01}, "work_function_eV": {"the_layer_alone": 3.87, "with_it": 3.29}, "wavenumbers_cm-1": "1343i 139 171 203 333 402 423 517 896 920 1007 1040 1192 1287 1534 3235 3321 3335", "to_the_nearest_spectators_Å": ["H2–H(l) 2.52", "N1–H(l) 3.22"], "structure_Å": "N1 0.00 0.00 2.10; H2 0.93 0.03 2.53; H3 -0.61 -0.64 2.63; N4 -0.55 1.32 2.00; H5 -0.61 1.80 2.91; H6 -1.75 1.10 1.35; Mo(s) 0.42 -0.57 -0.07; Mo(s) -0.50 2.04 -0.06; H(l) 3.29 -0.63 1.92; H(l) 1.42 -2.79 2.86"}}, "doubts": ["The barrier to getting through the layer from the gas has no estimate here, and may be what limits this step."], "run_times": ["a search for a fragment's layers with the learned potential PET-MAD (114 atoms): 840 s on 16 vCPUs (AMD EPYC).", "anneals by molecular dynamics, and relaxations with a learned potential, and not DFT (84 atoms): 120 s on one shared H100.", "relaxations with a learned potential, and not DFT (84 atoms): 2 s on one shared H100.", "rev-vdW-DF2 relaxation of a slab in our DFT code, 4 runs (84 atoms): 75 to 103 s each on 16 vCPUs (AMD EPYC).", "rev-vdW-DF2 single point on a slab in our DFT code, with a search for lower electronic states, 4 runs (84 to 90 atoms): 33 to 627 s each on 16 vCPUs (AMD EPYC, Intel Xeon).", "a search for a fragment's poses with the learned potential PET-MAD (70 atoms): 176 s on 16 vCPUs (AMD EPYC).", "a search for a step's saddles with the learned potential PET-MAD, 2 runs (70 to 90 atoms): 1,056 to 1,137 s each on 16 vCPUs (AMD EPYC).", "a search for a fragment's poses among spectators with the learned potential PET-MAD (90 atoms): 425 s on 16 vCPUs (Intel Xeon).", "rev-vdW-DF2 search for a saddle and its ends in our DFT code, with the learned potential PET-MAD choosing the steps (90 atoms): 1,303 s on 16 vCPUs (Intel Xeon).", "r²SCAN+rVV10 single point on a slab in our DFT code, with a search for lower electronic states, 2 runs (84 to 90 atoms): 175 to 206 s each on 16 vCPUs (AMD EPYC).", "optB88-vdW single point on a slab in our DFT code, with a search for lower electronic states, 2 runs (84 to 90 atoms): 70 to 119 s each on 16 vCPUs (AMD EPYC, Intel Xeon).", "RPBE single point on a slab in our DFT code, with a search for lower electronic states, 2 runs (84 to 90 atoms): 39 to 57 s each on 16 vCPUs (AMD EPYC).", "rev-vdW-DF2 force constants of an adsorbate by finite differences in our DFT code (90 atoms): 651 s on 16 vCPUs (Intel Xeon)."]}